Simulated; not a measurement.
{"formula": "BaLaCuO2(BO3)", "space_group": "P4bm", "property": "electric field gradients and quadrupole couplings", "method": {"name": "r²SCAN", "program": "dft", "known_error": "In our tests on 74 crystals, none a known magnet or with a U, 83 quadrupole couplings lay typically 10% from the measured ones, but small ones can be far off, and in four salts with nearly degenerate d orbitals Fe's Mössbauer splittings were mostly 1.6 to 3 times too large."}, "notes": ["The gradients are for atoms at rest. Vzz is the tensor's principal value of largest size. A coupling is the size of eQVzz/h, for the isotope's tabulated quadrupole moment Q (Stone, IAEA, INDC(NDS)-0833, 2021). A site's number counts its element's sites in the structure's order.", "The gradients are those of the magnetic state, whose order, uneven filling of the orbitals or slight distortion can give a site a gradient or an asymmetry that the structure's symmetry forbids. Where it makes a site's atoms differ, the largest is given. An NQR line leaves out the hyperfine field of that order, which would split it.", "The remaining notes are on the crystal's structure and ground state.", "r²SCAN can choose the wrong magnetic order, or give one to a crystal that really has none."], "caution": "Some of these results are doubtful; see the notes after them.", "values": {"sites": {"Ba": {"Vzz_1e21_V_per_m2": 7.54, "asymmetry": 0.0, "isotope": "137Ba", "quadrupole_coupling_size_MHz": 43.0, "highest_NQR_line_MHz": 21.5}, "La": {"Vzz_1e21_V_per_m2": -0.42, "asymmetry": 0.0, "isotope": "139La", "quadrupole_coupling_size_MHz": 2.09, "highest_NQR_line_MHz": 0.448}, "Cu": {"Vzz_1e21_V_per_m2": -8.79, "asymmetry": 0.09, "Vzz_axis": "along c", "isotope": "63Cu", "quadrupole_coupling_size_MHz": 46.8, "highest_NQR_line_MHz": 23.4}, "B": {"Vzz_1e21_V_per_m2": 2.71, "asymmetry": 0.03, "isotope": "11B", "quadrupole_coupling_size_MHz": 2.66, "highest_NQR_line_MHz": 1.33}, "O1": {"Vzz_1e21_V_per_m2": -6.33, "asymmetry": 0.69, "isotope": "17O", "quadrupole_coupling_size_MHz": 3.92, "highest_NQR_line_MHz": 1.09}, "O2": {"Vzz_1e21_V_per_m2": -4.72, "asymmetry": 0.9, "isotope": "17O", "quadrupole_coupling_size_MHz": 2.92, "highest_NQR_line_MHz": 0.785}, "O3": {"Vzz_1e21_V_per_m2": 10.7, "asymmetry": 0.26, "isotope": "17O", "quadrupole_coupling_size_MHz": 6.65, "highest_NQR_line_MHz": 1.97}}}, "structure": {"cell": {"a": 5.564, "c": 7.543}, "sites": [["Ba", "2a", 0, 0, 0], ["La", "2a", 0, 0, 0.495], ["Cu", "2b", 0.5, 0, 0.2656], ["B", "2b", 0.5, 0, 0.7664], ["O", "2b", 0.5, 0, 0.9501], ["O", "4c", 0.1541, 0.6541, 0.6789], ["O", "4c", 0.2518, 0.7518, 0.2838]], "relaxed_in": "r²SCAN", "starting_structure": "a measured one from the Crystallography Open Database"}, "ground_state": {"method": "r²SCAN", "program": "dft", "energy_above_hull_meV_per_atom": 0, "magnetic_order": "antiferromagnetic"}, "notes_on_the_results": {"notes": ["By Löwdin's projections, Cu's d orbitals hold 9.34 electrons, and dxy + dx²−y² − (dxz + dyz)/2 − dz² is −0.51, with z along the axis of Vzz. These counts move charge from anions to cations, so they compare only between sites with like neighbours, and to about 0.03 electron. A positive imbalance makes Vzz more positive, but uneven p orbitals, which aren't counted, often outweigh it.", "Where the asymmetry is near 1, Vzz's sign and axis say little.", "The remaining notes are on the crystal's structure and ground state.", "Without a U, the gap in r²SCAN of a compound with moments on an open d shell can be several times too narrow."]}, "run_times": {"this_property": ["r²SCAN single point with electric field gradients (18 atoms, 245 k-points, spin-polarised): 50 s on 16 vCPUs (Intel Xeon).", "r²SCAN single point (18 atoms, 245 k-points, spin-polarised): 63 s on 16 vCPUs (Intel Xeon).", "Together these used 30 vCPU-minutes."]}}